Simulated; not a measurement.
{"formula": "Ca2Mo3O8", "space_group": "P-1", "property": "orbital make-up of the electronic states", "method": {"name": "r²SCAN+U (U = 2.7 eV on Mo), with Löwdin's projections of the states", "program": "our DFT code", "known_error": "In our tests on eleven compounds of Cr to Ni, VASP's U, which acts on other orbitals than our DFT code's, gave the d states 1 to 9 points more of the valence edge, in one made the lowest empty state another band's, and moved the d states' centre up by up to 0.4 eV and the anion's p down by up to 0.6 in the five where those were compared, while another choice of orbitals often changes a share by 10 to 60% of itself."}, "notes": ["Our DFT code projects the states on free atoms' orbitals, made orthogonal by Löwdin's method, and our own script averages over energy, so counts and shares are approximate.", "A shell's centre is the mean energy of the middle 80% of its filled states, over all its element's atoms, and its marks are the means around their 10% and 90% points. Its count includes its share of the bonds, so a formally empty shell has one too.", "What a shell has below the lowest energy that is counted, as in the 2s bands of N, O and F, is left out, so its count can be short.", "Energies are from the valence-band top, and states are counted down to −12 eV. A shell may have gaps between its marks, so its centre is a mean and needn't be a level. Weight in a distant band can pull a mark far out, and the centre too.", "The U lowers the filled states of the shell that it acts on and raises the empty ones, so these figures depend on its size.", "The shares of the highest filled and the lowest empty state are means over any states that are degenerate with them. Those within 0.3 eV can differ, since a flatter band nearby can outweigh that state.", "The rest of the states lies in shells that aren't named, such as most elements' outer s, or in no orbital, as between the atoms. Most metals' empty p shells aren't projected on, so their neighbours' counts and shares take in part of that weight.", "The empty d shell of Ca is projected on for the shares, and not for the counts.", "The d shell of Ca is wide enough to take in part of the neighbours' states, so its weight in the filled states can be too high.", "The remaining notes are on the crystal's structure and ground state.", "The gap in r²SCAN+U may be too narrow, but a U on Mo or W can also open a gap in a crystal that is really a metal.", "r²SCAN+U can choose the wrong magnetic order, or give one to a crystal that really has none.", "With a U, an order of the d orbitals can distort a crystal far more than it really does."], "caution": "The crystal's structure or ground state is in some doubt; see the notes after the results.", "structure": {"cell": {"a": 5.213, "b": 6.393, "c": 6.441, "alpha": 119.61, "beta": 107.75, "gamma": 90.31}, "sites": [["Ca", "2i", 0.1584, 0.7231, 0.4442], ["Mo", "1a", 0, 0, 0], ["Mo", "2i", 0.4926, 0.2627, 0.0075], ["O", "2i", 0.0988, 0.1048, 0.7779], ["O", "2i", 0.0991, 0.6765, 0.7897], ["O", "2i", 0.424, 0.0933, 0.2051], ["O", "2i", 0.438, 0.5913, 0.202]], "relaxed_in": "r²SCAN+U (U = 2.7 eV on Mo)", "starting_structure": "a calculated one from the Open Quantum Materials Database"}, "values": {"filled_shells": {"Mo 4d": {"electrons_per_atom": 3.8, "centre_eV": -3.85, "lower_mark_eV": -6.3, "upper_mark_eV": -0.4}, "O 2p": {"electrons_per_atom": 5.0, "centre_eV": -3.87, "lower_mark_eV": -5.8, "upper_mark_eV": -2.0}}, "shares_within_0.3_eV_of_the_valence_band_top_percent": {"Mo 4d": 55, "O 2p": 41, "Ca 3d": 1, "the rest": 3}, "shares_within_0.3_eV_of_the_conduction_band_bottom_percent": {"Mo 4d": 72, "O 2p": 22, "Ca 3d": 2, "the rest": 4}, "shares_of_the_highest_filled_state_percent": {"Mo 4d": 54, "O 2p": 42, "Ca 3d": 1, "the rest": 2}, "shares_of_the_lowest_empty_state_percent": {"Mo 4d": 73, "O 2p": 20, "Ca 3d": 2, "the rest": 5}, "other_spins_edge_below_the_valence_band_top_eV": 0.19, "other_spins_edge_above_the_conduction_band_bottom_eV": 0.05, "top_and_bottom_have_opposite_spins": true}, "ground_state": {"method": "r²SCAN+U", "program": "our DFT code", "energy_above_hull_meV_per_atom": 46, "magnetic_order": "ferrimagnetic", "kind_of_order_is_decided_in_this_method": false}, "notes_on_the_results": {"notes": ["The remaining notes are on the crystal's structure and ground state.", "The crystal's relaxation began in space group Cm with 13 atoms in the primitive cell, and didn't keep that symmetry.", "Learned potentials relaxed some other structures of this formula and put them higher, and DFT didn't calculate them, so one may still be lower.", "The magnetic order is undecided, since the lowest states are too close to rank with confidence.", "The electrons with a U may settle in several states, and this is the lowest that a search found in this cell.", "A U works against bonds between atoms of Mo or W, and favours moments in their place: in our tests with r²SCAN, it removed the pairs of MoO₂'s measured structure, and took the real La₂Mo₂O₇ from 9 to 67 meV per atom above the hull. Here such atoms have moments and lie near enough to bond, so those moments, the structure and any gap may be false, and the crystal may seem more stable than it is."]}, "run_times": {"this_property": ["Our DFT code, r²SCAN+U single point with density of states, 2 runs (13 atoms, 5×5×5 k-mesh, 1,320-point k-mesh for the density of states, spin-polarised): 86 s to 1.7 min each on 16 vCPUs (AMD EPYC).", "Of these, the runs added for the analysis of the shells (methods run: r²SCAN+U) used 23 vCPU-minutes.", "Of these, the runs added for the analysis of the band edges (methods run: r²SCAN+U) used 27 vCPU-minutes.", "A calculation may also rest on runs that weren't added for it."]}}